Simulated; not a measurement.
{"material": "amorphous Ti₀.₈In₀.₂O₁.₃₈N₀.₃₅ on Si", "family": "amorphous insulators on silicon, germanium and other cubic channels", "design": {"channel": "Si", "host": "Ti", "guest": "In", "share": 0.2, "nitrogen": 0.2}, "what": "one cell of amorphous Ti₀.₈In₀.₂O₁.₃₈N₀.₃₅", "formula": "In8Ti32N14O55", "method": "Quenched from the melt with the learned potential PET-MAD, which also gave the vibrations, and relaxed with its cell in r²SCAN (our DFT code). The gap with vibrations is from one snapshot, so its difference from the gap at rest is noisy. A gap is at Γ. It passes over one filled level for every 20 anions, and up to as many empty ones that are spread over fewer than ten atoms. The optical permittivity is from r²SCAN in VASP.", "check_against_measurements": {"summary": "This method failed its check, against internal photoemission from one group on 12 channels and photoemission from seven groups on silicon. Between channels, a change in the insulator's conduction edge over the channel's valence edge was 0.68 eV off (root mean square), where 0.5 was allowed and predicting no change gives 0.70. A change of insulator was 0.69 eV off for electrons, against 0.64, and 0.87 for holes, against 0.92. Without silica, both were about twice as far off as predicting no change. Against internal photoemission, the conduction edges of insulators other than silica lay 0.5 eV too low on silicon, on average, and 0.5 eV too high on germanium. Barriers for holes were 0.7 eV too high on average, and Al₂O₃'s and HfO₂'s on silicon 0.9 to 2.3 eV too high. Nine of the alloy channels weren't compared, SiGe among them. The channel's gap, which the barrier for electrons subtracts, is unchecked, as are the density, the permittivity and the bonds.", "properties": {}}, "caveats": ["By our own rule, a cell is partly crystallised if its cations' strongest Bragg peak is over half a perfect crystal's. Glassy ones have 0.15 to 0.4 of it, and some lie between.", "The hybrid's gaps of these glasses can miss those of real films by about 2 eV either way. Silica's is 9.9 eV against a measured 8.9 (Afanas'ev and Stesmans, 2000)."], "quench_ps": 14.4, "partly_crystallised": false, "gap_ev": {"r2scan": 2.513, "hse06": 3.469, "dielectric_dependent_pbe0": 3.603, "dielectric_dependent_pbe0_with_vibrations": 3.379}, "cations": {"In": {"anions_around": 5.125, "median_bond_angstrom": 2.163}, "Ti": {"anions_around": 5.594, "median_bond_angstrom": 1.956}}, "largest_force_left_ev_angstrom": 0.059, "structure_from_learned_potential": {"lattice_angstrom": [[11.071, 0.0, 0.0], [0.0, 11.071, 0.0], [0.0, 0.0, 11.071]], "sites_fractional": [["In", 0.9031, 0.1713, 0.8403], ["O", 0.6916, 0.7998, 0.5904], ["O", 0.3833, 0.0056, 0.354], ["Ti", 0.0889, 0.3718, 0.5217], ["Ti", 0.1099, 0.3122, 0.0811], ["O", 0.0641, 0.2086, 0.5178], ["N", 0.7746, 0.7757, 0.0788], ["Ti", 0.2172, 0.1575, 0.6741], ["Ti", 0.9579, 0.719, 0.1309], ["O", 0.7809, 0.5392, 0.403], ["O", 0.9495, 0.3592, 0.1406], ["O", 0.5403, 0.845, 0.1301], ["N", 0.9995, 0.8566, 0.2138], ["Ti", 0.7022, 0.6174, 0.1035], ["N", 0.9121, 0.1399, 0.2884], ["Ti", 0.5214, 0.0106, 0.4503], ["O", 0.4328, 0.4109, 0.0468], ["Ti", 0.5101, 0.7322, 0.6039], ["O", 0.5416, 0.249, 0.6844], ["O", 0.742, 0.5101, 0.9761], ["N", 0.389, 0.8593, 0.9459], ["O", 0.3053, 0.597, 0.3307], ["N", 0.5268, 0.8366, 0.7541], ["Ti", 0.2687, 0.9467, 0.4917], ["Ti", 0.6667, 0.1955, 0.5918], ["O", 0.6084, 0.2037, 0.1855], ["Ti", 0.832, 0.8789, 0.9381], ["O", 0.8729, 0.8986, 0.7491], ["N", 0.7546, 0.0205, 0.1585], ["O", 0.638, 0.9701, 0.3529], ["N", 0.2291, 0.6077, 0.8226], ["Ti", 0.875, 0.4405, 0.2887], ["Ti", 0.6805, 0.9093, 0.7161], ["Ti", 0.8968, 0.7065, 0.7152], ["Ti", 0.4709, 0.2968, 0.161], ["In", 0.3826, 0.5617, 0.9386], ["In", 0.65, 0.1143, 0.0171], ["O", 0.6163, 0.5757, 0.232], ["O", 0.5646, 0.6496, 0.953], ["O", 0.5885, 0.6418, 0.468], ["O", 0.8004, 0.2315, 0.6899], ["In", 0.369, 0.9591, 0.7828], ["O", 0.129, 0.1566, 0.1369], ["O", 0.9854, 0.7996, 0.9714], ["Ti", 0.9545, 0.1107, 0.444], ["In", 0.1087, 0.4411, 0.7972], ["O", 0.0685, 0.7787, 0.7317], ["O", 0.503, 0.3869, 0.2993], ["O", 0.5611, 0.1765, 0.4441], ["In", 0.9647, 0.0301, 0.1467], ["Ti", 0.0401, 0.9464, 0.6778], ["O", 0.0613, 0.6401, 0.2788], ["Ti", 0.2521, 0.0724, 0.2482], ["O", 0.469, 0.185, 0.0039], ["N", 0.9659, 0.5891, 0.8224], ["Ti", 0.6949, 0.8788, 0.2111], ["O", 0.8524, 0.5733, 0.1732], ["O", 0.9218, 0.7178, 0.5377], ["O", 0.435, 0.8845, 0.5347], ["O", 0.1563, 0.5503, 0.57], ["Ti", 0.8543, 0.3797, 0.9997], ["Ti", 0.6811, 0.5825, 0.8212], ["O", 0.4197, 0.4113, 0.8068], ["O", 0.7604, 0.7355, 0.8301], ["N", 0.2139, 0.9599, 0.6594], ["O", 0.3461, 0.2158, 0.2465], ["O", 0.1566, 0.0269, 0.3728], ["Ti", 0.3724, 0.8267, 0.1053], ["Ti", 0.1954, 0.5828, 0.2026], ["N", 0.4597, 0.4445, 0.5204], ["O", 0.9998, 0.3324, 0.9166], ["O", 0.1848, 0.4203, 0.1763], ["O", 0.7852, 0.5836, 0.6621], ["O", 0.2361, 0.3806, 0.4397], ["Ti", 0.373, 0.2728, 0.9007], ["O", 0.1886, 0.8006, 0.4867], ["Ti", 0.527, 0.4142, 0.6756], ["In", 0.3956, 0.2749, 0.4336], ["O", 0.9699, 0.4065, 0.6484], ["Ti", 0.5559, 0.825, 0.9303], ["N", 0.7764, 0.2459, 0.9659], ["Ti", 0.3131, 0.5332, 0.4784], ["O", 0.9907, 0.4104, 0.3965], ["O", 0.6239, 0.031, 0.6182], ["N", 0.3264, 0.1427, 0.8009], ["O", 0.5522, 0.594, 0.7174], ["Ti", 0.8044, 0.4112, 0.65], ["O", 0.9193, 0.023, 0.9615], ["O", 0.3183, 0.1333, 0.5401], ["Ti", 0.6087, 0.4891, 0.3872], ["O", 0.69, 0.4192, 0.7757], ["O", 0.2219, 0.3286, 0.9514], ["O", 0.7548, 0.3345, 0.2993], ["N", 0.3575, 0.6647, 0.5956], ["Ti", 0.2048, 0.6812, 0.6536], ["O", 0.7803, 0.7854, 0.3371], ["N", 0.6731, 0.9556, 0.8988], ["In", 0.0245, 0.8011, 0.3929], ["O", 0.9805, 0.9585, 0.5228], ["O", 0.3167, 0.6666, 0.0992], ["Ti", 0.739, 0.1539, 0.3], ["O", 0.7911, 0.142, 0.471], ["O", 0.0465, 0.1005, 0.7423], ["O", 0.1901, 0.3224, 0.6796], ["Ti", 0.7638, 0.6963, 0.468], ["O", 0.6839, 0.3754, 0.5403], ["O", 0.0872, 0.6166, 0.0554], ["Ti", 0.0821, 0.6779, 0.8979], ["O", 0.2671, 0.9421, 0.1526]]}, "structure_after_r2scan": {"lattice_angstrom": [[11.009, 0.059, -0.162], [0.059, 11.175, 0.266], [-0.162, 0.266, 11.0]], "sites_fractional": [["In", 0.9054, 0.1695, 0.8391], ["O", 0.6877, 0.801, 0.5848], ["O", 0.3855, 0.0092, 0.3525], ["Ti", 0.0914, 0.3719, 0.5222], ["Ti", 0.1057, 0.3192, 0.0833], ["O", 0.0722, 0.2088, 0.5185], ["N", 0.7635, 0.7814, 0.0718], ["Ti", 0.2111, 0.1547, 0.6695], ["Ti", 0.9609, 0.7182, 0.1324], ["O", 0.7824, 0.5334, 0.4122], ["O", 0.9423, 0.3658, 0.1324], ["O", 0.5388, 0.8447, 0.1338], ["N", 0.9905, 0.8555, 0.2125], ["Ti", 0.699, 0.6203, 0.1051], ["N", 0.9111, 0.1373, 0.2901], ["Ti", 0.5269, 0.0117, 0.4505], ["O", 0.4417, 0.4231, 0.0556], ["Ti", 0.5108, 0.7311, 0.606], ["O", 0.5525, 0.245, 0.696], ["O", 0.741, 0.5092, 0.9853], ["N", 0.3948, 0.8611, 0.9442], ["O", 0.3167, 0.5966, 0.3314], ["N", 0.528, 0.8289, 0.755], ["Ti", 0.2698, 0.9502, 0.4893], ["Ti", 0.6674, 0.1968, 0.5927], ["O", 0.6101, 0.2067, 0.1826], ["Ti", 0.8347, 0.8801, 0.9324], ["O", 0.8716, 0.8973, 0.7481], ["N", 0.7529, 0.0227, 0.1564], ["O", 0.6416, 0.9807, 0.3493], ["N", 0.2291, 0.6042, 0.8241], ["Ti", 0.869, 0.4396, 0.286], ["Ti", 0.6787, 0.9035, 0.7144], ["Ti", 0.8959, 0.7081, 0.714], ["Ti", 0.4715, 0.3018, 0.1634], ["In", 0.3869, 0.5639, 0.9371], ["In", 0.6429, 0.1134, 0.0127], ["O", 0.6168, 0.5762, 0.2356], ["O", 0.5672, 0.6503, 0.9569], ["O", 0.5864, 0.6363, 0.4736], ["O", 0.8083, 0.2369, 0.6822], ["In", 0.3748, 0.9584, 0.7766], ["O", 0.1225, 0.1612, 0.1359], ["O", 0.9846, 0.7924, 0.9704], ["Ti", 0.9522, 0.1158, 0.4492], ["In", 0.1117, 0.4398, 0.7976], ["O", 0.0694, 0.777, 0.7336], ["O", 0.5035, 0.3842, 0.3055], ["O", 0.5566, 0.1771, 0.4464], ["In", 0.9618, 0.0334, 0.1484], ["Ti", 0.0419, 0.9447, 0.6783], ["O", 0.073, 0.6446, 0.2793], ["Ti", 0.2547, 0.0745, 0.2419], ["O", 0.4627, 0.1897, 0.0069], ["N", 0.9654, 0.5872, 0.8224], ["Ti", 0.6961, 0.8803, 0.211], ["O", 0.8538, 0.5839, 0.1807], ["O", 0.9218, 0.7187, 0.5387], ["O", 0.4362, 0.8832, 0.5337], ["O", 0.1566, 0.552, 0.5689], ["Ti", 0.8476, 0.3731, 0.985], ["Ti", 0.6869, 0.5815, 0.8238], ["O", 0.4212, 0.4045, 0.8088], ["O", 0.7591, 0.7346, 0.8278], ["N", 0.2137, 0.9596, 0.6577], ["O", 0.3432, 0.2194, 0.2439], ["O", 0.159, 0.0254, 0.3661], ["Ti", 0.3706, 0.8294, 0.1036], ["Ti", 0.2013, 0.5812, 0.2036], ["N", 0.4562, 0.4384, 0.5281], ["O", 0.9967, 0.3301, 0.9113], ["O", 0.1844, 0.419, 0.1803], ["O", 0.7816, 0.5885, 0.6586], ["O", 0.2343, 0.3869, 0.44], ["Ti", 0.3629, 0.2666, 0.8943], ["O", 0.1884, 0.8037, 0.4904], ["Ti", 0.5308, 0.409, 0.6828], ["In", 0.3893, 0.2757, 0.4323], ["O", 0.9714, 0.4142, 0.6432], ["Ti", 0.565, 0.8249, 0.9388], ["N", 0.7745, 0.2372, 0.9623], ["Ti", 0.3152, 0.5348, 0.4831], ["O", 0.9892, 0.4042, 0.3923], ["O", 0.6239, 0.0318, 0.6174], ["N", 0.324, 0.1387, 0.7996], ["O", 0.5517, 0.5866, 0.7251], ["Ti", 0.807, 0.4173, 0.6422], ["O", 0.9224, 0.0181, 0.9607], ["O", 0.3158, 0.1308, 0.539], ["Ti", 0.6052, 0.4871, 0.3922], ["O", 0.711, 0.4192, 0.7813], ["O", 0.2203, 0.3337, 0.953], ["O", 0.7531, 0.3335, 0.3], ["N", 0.3575, 0.6637, 0.5968], ["Ti", 0.2045, 0.6807, 0.6495], ["O", 0.7735, 0.781, 0.3386], ["N", 0.6729, 0.9581, 0.8921], ["In", 0.0232, 0.8008, 0.3937], ["O", 0.9818, 0.9596, 0.5208], ["O", 0.3139, 0.6717, 0.0974], ["Ti", 0.7361, 0.152, 0.2978], ["O", 0.7897, 0.1432, 0.4717], ["O", 0.0453, 0.0953, 0.7415], ["O", 0.1886, 0.3199, 0.6826], ["Ti", 0.7591, 0.6886, 0.4728], ["O", 0.6763, 0.3759, 0.5402], ["O", 0.0864, 0.6096, 0.0578], ["Ti", 0.0832, 0.6729, 0.8991], ["O", 0.2681, 0.9481, 0.1456]]}, "run_times": ["r²SCAN and HSE06 on the channel's crystal in our DFT code (8 atoms): 26 s on 16 vCPUs (Intel Xeon).", "melt, quench and vibrations of the glass with PET-MAD, 6 runs (109 atoms): 823 to 2,716 s each on 4 vCPUs (AMD EPYC, Intel Xeon).", "r²SCAN relaxation of the glass in our DFT code, 6 runs (109 atoms): 201 to 490 s each on 16 vCPUs (AMD EPYC, Intel Xeon).", "levels of the glass in our DFT code, once with HSE06 and twice with dielectric-dependent PBE0, 6 runs (109 atoms): 264 to 1,374 s each on 16 vCPUs (AMD EPYC, Intel Xeon).", "melt and quench of the insulator on the channel with PET-MAD, 10 runs (225 atoms): 664 to 1,146 s each on 16 vCPUs (AMD EPYC, Intel Xeon).", "r²SCAN relaxation of the stack in our DFT code, 10 runs (225 atoms): 151 to 604 s each on 16 vCPUs (AMD EPYC, Intel Xeon)."]}